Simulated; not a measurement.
{"formula": "Na2Cr2SiS6", "space_group": "C2/m", "property": "relaxed structure and formation energy", "method": {"name": "r²SCAN", "program": "dft", "known_error": "On compounds other than oxides and halides in our tests, it missed measured formation enthalpies by 0.06 eV per atom and volumes by 1.6% on average. Its competing phases and elements may have used any of our builds. Put on one zero, their energies agreed within 0.13 meV per atom in nine of ten, but about one magnetic run in fifty ended in another state."}, "notes": ["A learned potential took the relaxation's first steps, and DFT finished it. No distortion of lower symmetry was looked for, except any that an order of spins or orbitals brings, so the crystal may be unstable against one.", "The hull is built from a list of measured and predicted phases of these elements, in the same method. Most of those were relaxed by a learned potential and then loosely by DFT, which in a few left the potential's cell as it was.", "In our tests the cohesive energies of 22 transition metals missed by 0.4 eV per atom on average, and a compound carries its elements' errors in proportion.", "A label such as S1 counts that element's sites, in the structure's order.", "Our list of phases has no other structure of this formula, so none was compared.", "Its gap is called direct or indirect in the zone of the magnetic cell, which is twice as large as the crystal's primitive cell and folds its bands.", "r²SCAN can choose the wrong magnetic order, or give one to a crystal that really has none."], "caution": "Some of these results are doubtful; see the notes after them.", "values": {"formation_energy_eV_per_atom": -1.117, "energy_above_hull_meV_per_atom": 17, "cohesive_energy_eV_per_atom": 3.98, "band_gap_eV": 2.1, "gap_is_direct": false, "least_direct_gap_eV": 2.25, "density_g_per_cm3": 2.96, "volume_Å3_per_atom": 18.89, "magnetic_order": "antiferromagnetic", "kind_of_order_is_decided_in_this_method": true, "net_moment_μB_per_formula_unit": 0.0, "dimensions_of_bonding": 3, "is_polar": false, "nearest_neighbours_Å": {"Si–S": 2.3, "Cr–S": 2.41, "Na–S": 2.84}, "neighbours": {"Na": "6 S (2 at 2.84, 2 at 2.85 and 2 at 2.87 Å)", "Cr": "6 S (4 at 2.41 and 2 at 2.42 Å) [CrS₆ octahedron, angles 83 to 95°]", "Si": "6 S (2 at 2.30 and 4 at 2.32 Å) [SiS₆ octahedron]", "S1": "1 Si at 2.30 Å, 2 Cr at 2.42 Å and 2 Na at 2.84 Å", "S2": "1 Si at 2.32 Å, 2 Cr at 2.41 Å and 2 Na at 2.85 and 2.87 Å"}, "shortest_distances_of_other_pairs_Å": {"Cr–Cr": 3.43, "Na–Na": 3.43, "Cr–Si": 3.46, "Na–Cr": 3.87, "Na–Si": 3.9}, "lowest_mixture_of_other_formulas": [{"formula": "Na2Si2S5", "space_group": "Cmcm", "share_of_atoms": 0.409, "formation_energy_eV_per_atom": -1.066, "structure_is_from": "the Materials Project"}, {"formula": "NaCrS2", "space_group": "R-3m", "share_of_atoms": 0.364, "formation_energy_eV_per_atom": -1.269, "structure_is_from": "the Materials Project"}, {"formula": "Cr2S3", "space_group": "R-3", "share_of_atoms": 0.227, "formation_energy_eV_per_atom": -1.044, "structure_is_from": "the Materials Project"}], "energy_above_that_mixture_meV_per_atom": 17}, "structure": {"cell": {"a": 6.035, "b": 10.353, "c": 6.952, "beta": 106.87}, "sites": [["Na", "4g", 0, 0.1708, 0], ["Cr", "4h", 0, 0.3343, 0.5], ["Si", "2c", 0, 0, 0.5], ["S", "4i", 0.2504, 0, 0.305], ["S", "8j", 0.2263, 0.1614, 0.6932]], "relaxed_in": "r²SCAN", "before_relaxation": {"source": "a calculated one from the Alexandria database", "space_group": "C2/m", "cell": {"a": 6.034, "b": 10.455, "c": 7.008, "beta": 107.08}, "sites": [["Na", "4g", 0, 0.1691, 0], ["Cr", "4h", 0, 0.3323, 0.5], ["Si", "2c", 0, 0, 0.5], ["S", "4i", 0.2541, 0, 0.3098], ["S", "8j", 0.2272, 0.1616, 0.6921]]}}, "notes_on_the_results": {"notes": ["Through its 6 S, Na shares edges with 3 Na, 4 Cr and 2 Si, and corners with 4 Cr and 2 Si. Through its 6 S, Cr shares edges with 4 Na, 3 Cr and 3 Si, and corners with 4 Na. Through its 6 S, Si shares edges with 4 Na and 6 Cr, and corners with 4 Na.", "The formation energy is relative to bcc Na, antiferromagnetic bcc Cr, diamond Si and orthorhombic S₈.", "Without a U, the gap in r²SCAN of a compound with moments on an open d shell can be several times too narrow."]}, "run_times": {"relaxation_and_ground_state": ["The learned potential PET-OMat, first guess at the structure, which DFT may not use (11 atoms): 12 s on 4 vCPUs (AMD EPYC).", "r²SCAN single point, 14 runs: from 9 s (11 atoms, 30 k-points, light settings) to 32 s (11 atoms, 42 k-points, spin-polarised, light settings) on 4 vCPUs (Intel Xeon), summing to 3.6 min.", "r²SCAN single point, 6 runs (spin-polarised): from 6 s (22 atoms, 18 k-points, light settings) to 17 s (22 atoms, 90 k-points) on 16 vCPUs, summing to 53 s.", "r²SCAN relaxation, 3 runs (spin-polarised): from 10 s (11 atoms, 48 k-points, 5 steps) to 14 s (22 atoms, 24 k-points, 6 steps) on 16 vCPUs (Intel Xeon), summing to 37 s.", "r²SCAN single point with band energies, 3 runs (22 atoms, 90 k-points, spin-polarised): from 24 s (bands at 20 k-points) to 57 s (bands at 81 k-points) on 16 vCPUs (Intel Xeon), summing to 2.0 min.", "Together these used 71 vCPU-minutes."]}}